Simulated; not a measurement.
{"formula": "Na3AlTe3", "space_group": "P2_1/c", "property": "band gap", "method": {"name": "HSE06, without phonons or spin–orbit coupling, but for the values that name the coupling", "program": "dft", "known_error": "In our tests on 150 semiconductors to which it gave 1 to 4 eV, HSE06 missed the measured gap by 0.3 eV on average, and was up to about 1 eV too narrow in ionic ones."}, "notes": ["HSE06's band edges were sought on its k-mesh, at points where the ground state's bands lie at or near their edges, and where its own levels pointed to a narrower gap. So a place that symmetry doesn't fix is usually taken from those bands, and is only rough.", "The change that spin–orbit coupling makes to the gap is from HSE06 made self-consistent with it.", "In our tests on 16 gaps under 4 eV, HSE06 with the coupling was 0.2 eV narrower than measured on average, and it can be 1 eV narrower in an ionic crystal.", "Coordinates of k are in the reciprocal axes of the conventional cell."], "structure": {"cell": {"a": 7.985, "b": 7.659, "c": 16.028, "beta": 119.23}, "sites": [["Na", "4e", 0.0533, 0.0184, 0.276], ["Na", "4e", 0.28, 0.5017, 0.6049], ["Na", "4e", 0.3192, 0.0035, 0.5971], ["Al", "4e", 0.3335, 0.6398, 0.4169], ["Te", "4e", 0.0386, 0.7426, 0.9237], ["Te", "4e", 0.3449, 0.2101, 0.9258], ["Te", "4e", 0.3432, 0.7386, 0.266]], "relaxed_in": "r²SCAN+rVV10", "starting_structure": "a measured one from the Crystallography Open Database"}, "values": {"band_gap_eV": 2.87, "gap_type": "indirect", "valence_top_at": "near k = (0.36, 0, −0.29)", "conduction_bottom_at": "near k = (0.36, 0.4, −0.38)", "least_direct_gap_eV": 2.99, "least_direct_gap_at": "near k = (0.36, 0.3, −0.34)", "band_gap_with_spin_orbit_eV": 2.76, "least_direct_gap_with_spin_orbit_eV": 2.89}, "ground_state": {"method": "r²SCAN+rVV10", "program": "dft", "energy_above_hull_meV_per_atom": 0, "band_gap_eV": 2.52, "band_gap_with_spin_orbit_eV": 2.43, "magnetic_order": "none"}, "run_times": {"this_property": ["HSE06 single point with band energies (28 atoms, 12 k-points, bands at 9 k-points): 29 s on 32 vCPUs (AMD EPYC).", "HSE06 single point with band energies (28 atoms, 9 k-points, bands at 3 k-points): 68 s on 32 vCPUs (Intel Xeon).", "HSE06+SOC single point with band energies (28 atoms, 9 k-points, bands at 3 k-points): 3.3 min on 32 vCPUs (AMD EPYC).", "Together these used 2.6 vCPU-hours."]}}